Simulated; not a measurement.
{"formula": "CaSO4", "space_group": "Pmn2_1", "property": "refractive index and optical absorption", "method": {"name": "r²SCAN by independent particles, moved to HSE06's gap, without excitons, local fields, phonons or spin–orbit coupling", "program": "dft", "known_error": "In our tests on 54 crystals with direct gaps over 1.2 eV, it missed the refractive index measured below the gap by 3% on average, while Abbe numbers were about a quarter too high, and absorption near the edge was often only half the measured."}, "notes": ["The onsets share the error of HSE06's gap. In our tests on 19 crystals other than halides to which it gave over 6 eV, HSE06 missed the measured gap, mostly an edge of absorption, by 0.65 eV on average, and was usually too narrow.", "The remaining notes are on the crystal's structure and ground state.", "The gap in r²SCAN is typically 20 to 30% too narrow, by our tests."], "values": {"refractive_index_at_long_wavelengths": 1.62, "electronic_permittivity": 2.62, "refractive_index_at_589_nm": 1.63, "refractive_index_at_589_nm_by_polarisation": {"along a": 1.62, "along b": 1.64, "along c": 1.63}, "birefringence_at_long_wavelengths": 0.015, "birefringence_at_589_nm": 0.015, "abbe_number": 80, "onset_of_direct_absorption_at_1_per_μm_eV": 8.77, "onset_above_band_gap_eV": 0.87, "onset_of_direct_absorption_at_10_per_μm_eV": 8.9, "direct_absorption_at_589_nm_per_μm": 0, "efficiency_of_an_ideal_solar_cell_0.5_μm_thick_by_direct_absorption_percent": 0.0}, "measured": ["Measured on CaSO4 (anhydrite, Cmcm): electronic permittivity 2.5 (polycrystal, at optical frequencies).", "Measured on CaSO4 (anhydrite, Cmcm): electronic permittivity 2.5 (polycrystal, optical frequencies).", "Measured on CaSO4 (phase not stated): refractive index 1.57 (single crystal, visible light, dry salt).", "Measured on CaSO4 (γ-anhydrite (soluble anhydrite, hexagonal), P6222): refractive index 1.5 (at 589 nm, in the basal plane, varies with preparation method and temperature).", "Measured on CaSO4 (P6222): refractive index 1.548 (at 589 nm, along c, uniaxial form).", "Measured on CaSO4 (anhydrite, Cmcm): refractive index 1.575 (at 589 nm, single value).", "Measured on CaSO4 (γ, P6222): refractive index 1.505 (at 589 nm, in the basal plane).", "Measured on CaSO4 (γ-anhydrite (soluble anhydrite, hexagonal), P6222): refractive index 1.56 (at 589 nm, along c, varies with preparation method and temperature).", "Measured on CaSO4 (anhydrite): refractive index 1.57 (at 589 nm, birefringent, single value).", "Measured on CaSO4 (P6222): refractive index 1.505 (at 589 nm, in the basal plane, uniaxial form).", "Measured on CaSO4 (γ (soluble anhydrite), P6222): refractive index 1.546 (at 589 nm, along c).", "Measured on CaSO4 (anhydrite, Cmcm): size of the birefringence 0.044 (at 589 nm, gamma minus alpha).", "Measured on CaSO4 (anhydrite, Cmcm): size of the birefringence 0.044 (single crystal, average value for the natural mineral).", "Measured on CaSO4 (anhydrite, Cmcm): size of the birefringence 0.044 (at 589 nm)."], "structure": {"cell": {"a": 6.894, "b": 4.741, "c": 4.696}, "sites": [["Ca", "2a", 0, 0.1476, 0], ["S", "2a", 0, 0.6612, 0.5044], ["O", "2a", 0, 0.3568, 0.4405], ["O", "2a", 0, 0.6868, 0.8191], ["O", "4b", 0.1722, 0.8024, 0.3809]], "relaxed_in": "r²SCAN", "starting_structure": "a calculated one from the Open Quantum Materials Database"}, "ground_state": {"method": "r²SCAN", "program": "dft", "energy_above_hull_meV_per_atom": 31, "magnetic_order": "none"}, "notes_on_the_results": {"notes": ["Every transition is moved up by 1.18 eV, which makes the least direct gap 8.33 eV, as in HSE06. The band gap in HSE06 is 7.90 eV, and without phonons nothing is absorbed between the two.", "The transition across r²SCAN's least direct gap, at Γ, is forbidden or nearly so: its Kane energy 2|p|²/m is under 0.01 eV. The first transition at that point whose mean Kane energy is 1 eV or more lies 1.39 eV higher.", "Direct absorption that is under 1 per μm, but can still matter in a thick piece, begins at the least direct gap of 8.33 eV.", "Some polarisation reaches 1 per μm at 8.74 eV, and at 8.83 eV all of them do, a spread of 0.09 eV. By axis, it is first reached at 8.83 eV along a, 8.75 eV along b and 8.74 eV along c.", "Up to 15 eV, the mean ε₂, smoothed by 0.1 eV, has peaks of 3.1 at 9.7 eV and 4.9 at 12.0 eV.", "The remaining notes are on the crystal's structure and ground state.", "The crystal lies 31 meV per atom above another structure of this formula, a measured one (COD 9017811) in space group Cmcm."]}, "run_times": {"this_property": ["HSE06 single point with band energies (12 atoms, 32 k-points, bands at 1 k-point): 10 s on 16 vCPUs (Intel Xeon).", "r²SCAN single point with independent-particle optics (12 atoms, 100 k-points, 50-point k-mesh for the optics, 89 bands, k·p interpolation between the k-points): 34 s on 4 vCPUs (AMD EPYC).", "r²SCAN single point with independent-particle optics (12 atoms, 100 k-points, 1 k-point for the optics, 37 empty bands): 21 s on 4 vCPUs (Intel Xeon).", "Together these used 6.3 vCPU-minutes."]}}